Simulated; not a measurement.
{"material": "amorphous SiO₂/largely crystalline HfO₂ with an oxide layer of 50% Tb and 50% Zr", "family": "dipole layers between amorphous silica and largely crystalline hafnia", "design": {"dopant": "Zr", "codopant": "Tb", "share": 50}, "added_cations_1e14_per_cm2": {"Tb": 3.63, "Zr": 3.63}, "method": "Learned potentials made this structure. NEP89 quenched the two films, and PET-MAD relaxed them, and then, with every mass set to 25 u, melted the middle of the stack at 5000 K, held it at 3200 K for 4.5 ps, cooled it to 1400 K in 9 ps and then to 100 K, and relaxed it. r²SCAN in our DFT code at 500 eV (PAW, Γ point, dipole correction) then relaxed it for up to 12 steps, towards 0.12 eV/Å. Atoms tagged 0 stayed where the potentials put them, and those tagged 2 moved as one body. The undoped stacks' and crystalline oxides' values were calculated beforehand in our DFT code, with the same PAW files. A threshold shift is the vacuum step of a blank, which is the same stack with a layer of HfO₂, less this stack's. The learned potential is poor for open 4f shells, so it melted Y in place of Tb, and only the DFT relaxation tells the two apart. There Tb is trivalent, with its 4f electrons held in the core, so their levels are left out of the gap.", "check_against_measurements": "This method missed its check: for six elements, differences between mean shifts were 0.32 V off, where 0.25 was allowed and predicting no change gives 0.44. That supports a large change's direction, and not its size. The other quantities are unchecked. No measured shift was compared for Tb. No measured shift was compared for Zr.", "limits": "There is no silicon channel, gate metal or fixed charge, and the layer was put at the interface by hand. The potentials have no explicit long-range electrostatics. PET-MAD's energies favour large dipoles more than r²SCAN's do, so it probably exaggerates differences between layers. The slab's free faces can set its gap. The melt's height is fixed by an assumed volume for each oxide, which the added thickness mostly repeats.", "note": "This is one small glass. Its step scatters from glass to glass by 0.6 to 1.2 V, depending on the layer, so only the mean of many is a prediction. A state's shares are as our DFT code divides it among the atoms, and another division would give other shares.", "caution": "Some of these results are doubtful; see the notes after them.", "zero_of_the_shifts": "The blank only adds HfO₂ to HfO₂, which should shift nothing, yet its vacuum step lies 0.26 ± 0.05 V from that of the stack with no layer, for an unknown cause. So the zero of these shifts is unsure by about that much, and those from the blank were mostly more negative than the measured ones.", "threshold_shift_of_all_cells_V": {"mean": -0.348, "standard_error": 0.06, "cells": 125, "mean_from_the_stack_with_no_layer": -0.085}, "r2SCAN": {"vacuum_step_hafnia_less_silica_eV": -0.485, "slab_gap_eV": 3.932, "highest_filled_state_shares": {"O": 0.95, "Si": 0.01, "Hf": 0.01, "Tb": 0.01, "Zr": 0.02}, "lowest_empty_state_shares": {"O": 0.55, "Si": 0.07, "Hf": 0.04, "Tb": 0.31, "Zr": 0.04}, "threshold_shift_V": -1.107, "largest_force_left_eV_per_angstrom": 0.782, "dopants": {"Tb": {"effective_coordination_number": 4.55, "oxygen_bond_angstrom": 2.222, "share_of_its_oxygens_on_Si": 0.4, "share_of_its_oxygens_on_Hf": 0.33}, "Zr": {"effective_coordination_number": 5.46, "oxygen_bond_angstrom": 2.115, "share_of_its_oxygens_on_Si": 0.28, "share_of_its_oxygens_on_Hf": 0.56}}, "Si_O_Si_bridges": 43, "oxygens_on_one_Si": 10, "O_O_bonds": 0}, "structure_from_the_learned_potentials": {"cell_angstrom": [10.5, 10.5, 29.0], "elements": "O O O Si O O Si O O Si Si Si O O Si Si O Si O Si O Si Si Si O O Si O Si O O O Si Si O O Si O O Si O O Si O O O O O O O O O O Si O Si Si O O Si O O O O O O O O Si O O O O O O O Hf Hf Hf Hf Hf Hf O Hf O Hf O O O O Hf O Hf O O O Hf O O Hf O O O O O O Hf Hf O O O O Hf Hf O O O O O O O O O O Hf O O O O O Hf Hf Hf Hf O Hf O Hf O O O O O Hf Tb Tb O O Tb O Zr O O O O O Zr O O O Zr Tb O O Zr O", "tags": "1001000010000011101111011111001000101000010000101111001100011000011101012112222121111112122211222211221111112121212121112122212122112222121212211111111111111111111111", "positions_angstrom": [[0.722, 0.065, 13.015], [1.394, 6.51, 7.491], [8.62, 4.161, 5.233], [0.488, 6.757, 11.036], [8.257, 10.079, 8.773], [5.277, 7.773, 5.705], [3.845, 8.242, 6.273], [9.301, 0.424, 6.672], [5.418, 8.116, 10.328], [4.896, 7.31, 8.984], [1.675, 0.043, 8.859], [8.517, 4.153, 8.361], [9.757, 8.275, 7.405], [2.667, 0.768, 7.822], [8.362, 10.176, 10.388], [7.036, 2.502, 11.118], [5.729, 2.439, 12.036], [6.628, 7.547, 6.559], [4.107, 6.073, 9.706], [0.834, 9.826, 11.569], [4.106, 2.086, 10.006], [6.528, 7.823, 11.51], [4.367, 3.67, 6.276], [3.12, 7.536, 13.654], [9.868, 10.17, 10.93], [9.763, 5.913, 11.837], [8.333, 5.236, 11.239], [0.844, 8.192, 11.71], [2.022, 5.938, 6.108], [6.277, 7.185, 8.126], [7.679, 8.949, 11.174], [3.202, 4.806, 6.142], [3.911, 0.792, 6.811], [8.727, 9.536, 7.322], [6.561, 2.688, 9.565], [3.847, 7.892, 7.877], [7.695, 9.126, 16.197], [3.892, 2.138, 5.853], [4.679, 3.568, 7.865], [0.535, 7.675, 8.211], [0.061, 2.708, 6.402], [7.995, 3.698, 11.713], [7.195, 4.681, 5.904], [7.486, 8.92, 6.491], [1.434, 8.998, 8.455], [0.747, 5.16, 5.391], [8.239, 6.74, 18.143], [3.81, 9.864, 6.03], [10.418, 7.091, 9.575], [7.828, 1.048, 11.185], [6.234, 7.873, 13.074], [3.272, 1.767, 12.554], [7.202, 4.192, 7.441], [10.064, 4.243, 6.053], [7.125, 6.283, 11.368], [3.384, 5.702, 11.144], [5.148, 2.332, 8.794], [7.341, 6.294, 5.842], [0.371, 0.977, 8.658], [4.146, 2.615, 11.573], [1.909, 10.42, 10.483], [2.702, 7.331, 5.519], [9.688, 4.899, 7.504], [8.979, 2.593, 8.478], [5.714, 4.137, 5.426], [1.759, 5.787, 10.945], [3.786, 4.196, 11.499], [8.51, 5.025, 9.669], [9.943, 1.676, 7.526], [3.745, 6.723, 12.338], [5.21, 1.019, 7.807], [3.155, 9.129, 13.442], [9.904, 0.866, 23.767], [6.735, 7.811, 15.996], [9.758, 9.713, 20.026], [1.154, 3.259, 21.751], [2.907, 4.676, 22.232], [1.154, 2.013, 23.339], [8.16, 7.258, 23.342], [9.955, 5.658, 18.405], [6.406, 4.677, 22.231], [8.108, 2.905, 19.649], [9.921, 1.828, 19.837], [8.121, 8.257, 19.608], [4.241, 7.315, 14.898], [2.846, 0.406, 18.226], [9.932, 7.192, 19.9], [8.166, 8.507, 21.759], [2.869, 4.955, 16.402], [1.156, 5.786, 21.952], [9.907, 9.922, 22.245], [1.158, 8.508, 21.759], [1.128, 2.97, 19.681], [0.718, 3.848, 14.416], [9.91, 8.554, 23.721], [2.906, 8.556, 23.715], [8.155, 2.011, 23.337], [2.904, 3.309, 23.707], [1.155, 6.852, 18.079], [6.557, 5.573, 18.363], [9.905, 3.307, 23.712], [4.655, 0.538, 21.948], [8.218, 1.523, 17.952], [8.14, 4.201, 18.12], [6.505, 9.557, 20.145], [2.959, 7.179, 19.885], [4.714, 8.449, 19.655], [2.882, 5.754, 18.395], [4.657, 5.79, 21.944], [1.232, 4.324, 18.229], [6.403, 3.307, 23.703], [8.398, 9.347, 17.714], [2.904, 9.924, 22.241], [6.168, 1.105, 17.632], [2.91, 6.113, 23.76], [6.456, 4.376, 20.093], [8.158, 0.534, 21.953], [9.889, 4.388, 20.07], [6.293, 7.12, 19.662], [1.1, 9.704, 18.163], [2.905, 0.868, 23.763], [4.669, 4.548, 18.208], [1.153, 0.536, 21.954], [4.653, 3.264, 21.748], [6.405, 9.925, 22.24], [4.79, 9.924, 18.203], [6.407, 6.114, 23.759], [4.352, 7.35, 17.777], [8.161, 3.259, 21.751], [8.158, 5.787, 21.948], [9.902, 0.398, 18.385], [4.543, 3.067, 19.633], [4.654, 2.014, 23.333], [4.658, 7.26, 23.338], [9.906, 6.112, 23.764], [9.907, 4.674, 22.236], [4.293, 1.946, 17.862], [1.157, 7.259, 23.343], [2.802, 1.851, 19.804], [6.408, 8.556, 23.712], [2.916, 9.709, 20.001], [4.656, 8.512, 21.756], [6.403, 0.867, 23.761], [1.185, 8.249, 19.619], [9.027, 0.408, 13.568], [8.122, 3.729, 15.797], [3.017, 2.479, 15.482], [1.692, 6.901, 14.044], [10.402, 5.778, 14.322], [10.036, 5.004, 16.411], [4.675, 8.716, 16.315], [8.114, 5.461, 14.268], [5.139, 4.646, 14.238], [8.835, 2.013, 14.72], [3.216, 10.123, 16.226], [8.764, 9.372, 15.044], [6.287, 6.283, 14.474], [1.032, 1.739, 17.735], [6.282, 1.918, 19.56], [2.905, 4.436, 20.094], [4.6, 3.828, 15.928], [2.653, 0.572, 14.143], [6.213, 2.55, 16.256], [6.308, 5.25, 16.37], [1.421, 3.533, 16.176], [6.397, 10.177, 16.162]]}, "structure_after_r2SCAN": {"cell_angstrom": [10.5, 10.5, 29.0], "elements": "O O O Si O O Si O O Si Si Si O O Si Si O Si O Si O Si Si Si O O Si O Si O O O Si Si O O Si O O Si O O Si O O O O O O O O O O Si O Si Si O O Si O O O O O O O O Si O O O O O O O Hf Hf Hf Hf Hf Hf O Hf O Hf O O O O Hf O Hf O O O Hf O O Hf O O O O O O Hf Hf O O O O Hf Hf O O O O O O O O O O Hf O O O O O Hf Hf Hf Hf O Hf O Hf O O O O O Hf Tb Tb O O Tb O Zr O O O O O Zr O O O Zr Tb O O Zr O", "tags": "1001000010000011101111011111001000101000010000101111001100011000011101012112222121111112122211222211221111112121212121112122212122112222121212211111111111111111111111", "positions_angstrom": [[0.771, -0.094, 12.989], [1.394, 6.51, 7.491], [8.62, 4.161, 5.233], [0.452, 6.698, 10.964], [8.257, 10.079, 8.773], [5.277, 7.773, 5.705], [3.845, 8.242, 6.273], [9.301, 0.424, 6.672], [5.372, 8.143, 10.306], [4.896, 7.31, 8.984], [1.675, 0.043, 8.859], [8.517, 4.153, 8.361], [9.757, 8.275, 7.405], [2.667, 0.768, 7.822], [8.34, 10.129, 10.389], [7.022, 2.457, 11.086], [5.712, 2.435, 11.996], [6.628, 7.547, 6.559], [4.115, 6.048, 9.652], [0.811, 9.759, 11.498], [4.103, 2.04, 9.975], [6.496, 7.79, 11.455], [4.367, 3.67, 6.276], [3.131, 7.423, 13.605], [9.849, 10.181, 10.935], [9.708, 5.943, 11.795], [8.285, 5.196, 11.276], [0.86, 8.143, 11.584], [2.022, 5.938, 6.108], [6.277, 7.185, 8.126], [7.698, 8.849, 11.1], [3.202, 4.806, 6.142], [3.911, 0.792, 6.811], [8.727, 9.536, 7.322], [6.568, 2.66, 9.54], [3.847, 7.892, 7.877], [7.506, 9.072, 15.872], [3.892, 2.138, 5.853], [4.679, 3.568, 7.865], [0.535, 7.675, 8.211], [0.061, 2.708, 6.402], [8.007, 3.618, 11.702], [7.195, 4.681, 5.904], [7.486, 8.92, 6.491], [1.434, 8.998, 8.455], [0.747, 5.16, 5.391], [8.051, 6.676, 17.842], [3.81, 9.864, 6.03], [10.361, 7.061, 9.524], [7.786, 0.993, 11.193], [6.147, 7.832, 12.991], [3.246, 1.714, 12.452], [7.202, 4.192, 7.441], [10.064, 4.243, 6.053], [7.04, 6.225, 11.286], [3.329, 5.651, 11.041], [5.148, 2.332, 8.794], [7.341, 6.294, 5.842], [0.371, 0.977, 8.658], [4.132, 2.595, 11.526], [1.903, 10.408, 10.476], [2.702, 7.331, 5.519], [9.688, 4.899, 7.504], [8.979, 2.593, 8.478], [5.714, 4.137, 5.426], [1.71, 5.726, 10.81], [3.737, 4.155, 11.392], [8.516, 4.968, 9.704], [9.943, 1.676, 7.526], [3.666, 6.675, 12.236], [5.21, 1.019, 7.807], [3.527, 9.009, 13.641], [9.71, 0.792, 23.418], [6.61, 7.73, 15.702], [9.554, 9.642, 19.689], [0.961, 3.186, 21.402], [2.713, 4.603, 21.884], [0.961, 1.94, 22.99], [7.967, 7.185, 22.994], [9.769, 5.604, 18.137], [6.213, 4.604, 21.883], [7.921, 2.822, 19.326], [9.724, 1.767, 19.527], [7.924, 8.206, 19.282], [4.164, 6.941, 14.801], [2.629, 0.352, 17.95], [9.751, 7.117, 19.583], [7.972, 8.434, 21.411], [2.678, 4.864, 16.074], [0.962, 5.713, 21.603], [9.714, 9.849, 21.896], [0.964, 8.435, 21.41], [0.951, 2.898, 19.323], [0.724, 4.293, 13.973], [9.717, 8.481, 23.373], [2.712, 8.483, 23.366], [7.962, 1.938, 22.988], [2.71, 3.236, 23.359], [0.952, 6.777, 17.735], [6.368, 5.524, 18.064], [9.711, 3.234, 23.364], [4.462, 0.465, 21.6], [8.018, 1.455, 17.647], [7.97, 4.142, 17.803], [6.33, 9.503, 19.785], [2.767, 7.108, 19.53], [4.52, 8.381, 19.286], [2.687, 5.69, 18.023], [4.464, 5.717, 21.595], [1.002, 4.238, 17.843], [6.21, 3.234, 23.354], [8.196, 9.296, 17.375], [2.71, 9.851, 21.893], [5.982, 1.0, 17.335], [2.717, 6.04, 23.412], [6.274, 4.32, 19.752], [7.964, 0.461, 21.604], [9.706, 4.31, 19.742], [6.091, 7.06, 19.342], [0.897, 9.608, 17.847], [2.712, 0.795, 23.415], [4.492, 4.485, 17.865], [0.96, 0.463, 21.605], [4.46, 3.191, 21.4], [6.212, 9.852, 21.892], [4.659, 9.851, 17.85], [6.214, 6.041, 23.411], [4.156, 7.314, 17.432], [7.968, 3.186, 21.402], [7.965, 5.714, 21.6], [9.728, 0.352, 18.064], [4.347, 3.004, 19.298], [4.461, 1.941, 22.984], [4.465, 7.187, 22.99], [9.713, 6.039, 23.416], [9.714, 4.6, 21.888], [4.126, 1.898, 17.508], [0.964, 7.186, 22.995], [2.652, 1.806, 19.51], [6.215, 8.483, 23.364], [2.735, 9.639, 19.664], [4.463, 8.439, 21.408], [6.21, 0.794, 23.413], [1.002, 8.169, 19.282], [9.208, 0.572, 13.562], [8.005, 3.635, 15.582], [2.735, 2.427, 15.2], [1.593, 7.121, 13.914], [10.2, 6.092, 14.242], [9.82, 4.977, 16.108], [4.487, 8.687, 15.92], [7.973, 5.309, 13.946], [5.019, 4.435, 13.969], [9.648, 2.053, 14.984], [3.002, 10.093, 16.051], [8.622, 9.422, 14.761], [6.122, 6.109, 14.251], [0.882, 1.617, 17.534], [6.082, 1.87, 19.23], [2.694, 4.377, 19.722], [4.392, 3.693, 15.677], [2.674, 0.477, 14.052], [6.085, 2.412, 15.892], [6.168, 5.133, 16.077], [1.112, 3.555, 15.71], [6.216, 10.12, 15.784]]}, "notes_on_the_results": {"known_limit": "Where our DFT code holds a lanthanide's 4f shell in the core, it uses pslibrary's PAW files with an added f projector. That projector was set by agreement with VASP, so a repeat in VASP isn't wholly independent. "}, "run_times": ["melt and quench of 2 cells with the learned potential PET-MAD, 64 runs (166 atoms): 2,493 to 5,575 s each on 4 vCPUs (AMD EPYC, Intel Xeon).", "r²SCAN relaxation in our DFT code, 127 runs (166 atoms): 112 to 939 s each on 16 vCPUs (AMD EPYC, Intel Xeon).", "HSE06 single point in our DFT code, 4 runs (166 atoms): 434 to 899 s each on 16 vCPUs (AMD EPYC, Intel Xeon)."]}